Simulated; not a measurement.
{"formula": "MgZr5", "space_group": "P-62m", "property": "orbital make-up of the electronic states", "method": {"name": "r²SCAN, with Löwdin's projections of the states", "program": "our DFT code", "known_error": "In our tests on 61 crystals, our DFT code and VASP agreed within 0.05 eV on a centre and 1 point on a share nine times in ten, but another choice of orbitals often changes a share by 10 to 60% of itself, and typically moves a centre by 0.1 eV, or by 0.3 for an early metal's d and 0.7 for a metal's p."}, "notes": ["Our DFT code projects the states on free atoms' orbitals, made orthogonal by Löwdin's method, and our own script averages over energy, so counts and shares are approximate.", "A shell's centre is the mean energy of the middle 80% of its filled states, over all its element's atoms, and its marks are the means around their 10% and 90% points. Its count includes its share of the bonds, so a formally empty shell has one too.", "Energies are from the Fermi level, and states are counted down to −17 eV. A shell may have gaps between its marks, so its centre is a mean and needn't be a level. Weight in a distant band can pull a mark far out, and the centre too.", "Densities of states are of both spins, and are converged to about 5%, except beside narrow peaks and in dips. Those at the Fermi level are averaged over about 0.1 eV, so beside a steep edge they take in its tail.", "The rest of the states lies in shells that aren't named, such as most elements' outer s, or in no orbital, as between the atoms. Most metals' empty p shells aren't projected on, so their neighbours' counts and shares take in part of that weight."], "caution": "The crystal's structure or ground state is in some doubt; see the notes after the results.", "structure": {"cell": {"a": 5.558, "c": 5.179}, "sites": [["Mg", "1a", 0, 0, 0], ["Zr", "2c", "1/3", "2/3", 0], ["Zr", "3g", 0.3258, 0, 0.5]], "relaxed_in": "r²SCAN", "starting_structure": "a calculated one from the Open Quantum Materials Database"}, "values": {"filled_shells": {"Zr 4d": {"electrons_per_atom": 3.2, "centre_eV": -1.22, "lower_mark_eV": -2.6, "upper_mark_eV": -0.2}}, "states_at_the_fermi_level_per_eV_per_atom": 0.79, "mean_states_per_eV_per_atom_in_ranges_from_the_fermi_level": {"−1.5 to 0 eV": 1.21, "−0.3 to 0 eV": 1.45, "0 to 0.3 eV": 0.71, "0 to 1.5 eV": 1.1}, "shares_at_the_fermi_level_percent": {"Zr 4d": 83, "the rest": 17}, "states_at_the_fermi_level_per_eV_per_atom_of_its_element": {"Zr 4d": 0.79}}, "ground_state": {"method": "r²SCAN", "program": "our DFT code", "energy_above_hull_meV_per_atom": 62, "magnetic_order": "none"}, "notes_on_the_results": {"notes": ["Within 1.5 eV of the Fermi level the density of states, per eV and atom and averaged over about 0.1 eV, is highest (1.70) at +0.80 eV. Within 1.5 eV of the Fermi level it is lowest (0.66) at +0.10 eV.", "The remaining notes are on the crystal's structure and ground state.", "Another structure of this formula, one from Alexandria in space group P4/mmm, lies 11 meV per atom below the crystal."]}, "run_times": {"this_property": ["Our DFT code, r²SCAN single point with density of states (6 atoms, 448 k-points, 2,548-point k-mesh for the density of states): 58 s on 4 vCPUs (Intel Xeon)."]}}